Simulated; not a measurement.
{"formula": "Li3NiCoMnO6", "space_group": "C2", "property": "relaxed structure and ground state", "method": {"name": "optB86b-vdW", "program": "VASP 6.6.1", "in_general": "The crystal is relaxed with density functional theory in VASP, a plane-wave PAW code, using optB86b-vdW, a nonlocal van der Waals functional, with spin. DFT starts from a learned potential's guess (PET-MAD or PET-OMat) where that lies near the starting structure, and from the starting structure too where the guess goes far. A few collinear magnetic orders are tried wherever a moment survives, and the relaxation keeps the starting symmetry unless such an order lowers it. All this is at 0 K, for perfectly ordered crystals, without zero-point energy, spin–orbit coupling or a Hubbard U. VASP gives the energies, forces and stresses, and our own optimiser moves the atoms and the cell, with the stress corrected for the finite cutoff.", "caveats": ["This functional's exchange is a GGA's, which makes a magnetic insulator's gap far too narrow, or closes it. In our test rev-vdW-DF2 gave NiCl₂ 1.0 eV, where HSE06 gave 4.2.", "The real crystal has Ni, Co and Mn mixed on one site. This is an ordered model of it."]}, "notes": ["This functional's exchange is a GGA's, which makes a magnetic insulator's gap far too narrow, or closes it. In our test rev-vdW-DF2 gave NiCl₂ 1.0 eV, where HSE06 gave 4.2."], "caution": "Some of these results are doubtful; see the notes after them.", "structure": {"cell": {"a": 4.962, "b": 8.591, "c": 4.991, "beta": 109.47}, "sites": [["Li", "2a", 0, 0, 0], ["Li", "2a", 0, 0.3291, 0], ["Li", "2a", 0, 0.6703, 0], ["Ni", "2b", 0, 0.1655, 0.5], ["Co", "2b", 0, 0.8324, 0.5], ["Mn", "2b", 0, 0.4989, 0.5], ["O", "4c", 0.2252, 0.6646, 0.7271], ["O", "4c", 0.2482, 0.4908, 0.2764], ["O", "4c", 0.2488, 0.3416, 0.7242]], "relaxed_in": "optB86b-vdW", "starting_structure": "a calculated one from the Materials Project", "before_relaxation": {"space_group": "C2", "cell": {"a": 5.041, "b": 8.854, "c": 5.12, "beta": 108.85}, "sites": [["Li", "2a", 0, 0, 0], ["Li", "2a", 0, 0.3322, 0], ["Li", "2a", 0, 0.6652, 0], ["Ni", "2b", 0, 0.1656, 0.5], ["Co", "2b", 0, 0.8304, 0.5], ["Mn", "2b", 0, 0.4996, 0.5], ["O", "4c", 0.2273, 0.658, 0.7309], ["O", "4c", 0.2406, 0.496, 0.2742], ["O", "4c", 0.2451, 0.3435, 0.7255]]}}, "values": {"volume_Å3_per_atom": 8.36, "density_g_per_cm3": 4.79, "formation_energy_eV_per_atom": -1.75, "band_gap_eV": 0.76, "least_direct_gap_eV": 0.78, "magnetic_order": "ferrimagnetic", "net_spin_moment_μB_per_formula_unit": 1.0, "largest_atomic_spin_moment_μB": 2.42}, "notes_on_the_results": {"notes": ["Relaxed Li₃NiCoMnO₆: space group C2, 12 atoms in the primitive cell, 8.36 Å³ per atom, 4.79 g/cm³", "Neighbours: Li1, Li2 and Li3 have 6 O at 2.03 to 2.16 Å [LiO₆ octahedron, angles 83 to 97°]. Ni has 6 O (2 at 2.03 and 4 at 2.04 Å) [NiO₆ octahedron, angles 84 to 96°]. Co has 6 O (4 at 1.93 and 2 at 1.94 Å) [CoO₆ octahedron, angles 84 to 93°]. Mn has 6 O (4 at 1.92 and 2 at 1.93 Å) [MnO₆ octahedron, angles 84 to 93°]. O1, O2 and O3 have 1 Mn at 1.92 to 1.93 Å, 1 Co at 1.93 to 1.94 Å, 3 Li at 2.03 to 2.16 Å and 1 Ni at 2.03 to 2.04 Å. The shortest Li–Li distance is 2.83 Å, Li–Co 2.86 Å, Ni–Co 2.86 Å, Co–Mn 2.86 Å, Ni–Mn 2.86 Å, Li–Ni 2.86 Å and Li–Mn 2.87 Å.", "Formation energy: −1.750 eV per atom, from bcc Li (space group Im-3m), ferromagnetic fcc Ni (space group Fm-3m), ferromagnetic hcp Co (space group P6_3/mmc), antiferromagnetic γ-Mn (space group I4/mmm, not its usual form) and O₂ molecules.", "Magnetism: undecided, since the lowest states are too close to rank with confidence. One has opposed spins and no net moment, and the results here are for another, which is ferrimagnetic, with a net moment of 1.00 μB per formula unit (μ₀M = 0.116 T). Spins are opposed in all of the Mn–Ni pairs at 2.86 Å. The moments within atomic spheres, whose radii are about 0.4 of each atom's shortest bond and so grow with it, are Ni −1.42, Mn 2.42, O1 −0.05, O2 −0.05, O3 −0.05 μB.", "No state is clearly lower than this one, of those found from 18 collinear starts. On the structure relaxed from parallel spins, rougher runs with fewer k-points give the states these energies in meV per Ni or Mn atom, by the share of pairs that are opposed: 2/3 of Mn–Ni at 2.86 Å, half at 5.00 Å and all of Ni–Ni at 5.01 Å, −9.8; 2/3 of Mn–Ni at 2.86 Å, half at 5.00 Å and none of Ni–Ni at 5.01 Å, −9.3; 2/3 of Mn–Ni at 2.86 Å, all at 5.00 Å and none of Ni–Ni at 5.01 Å, −9.1; all of Mn–Ni at 2.86 Å, none at 5.00 Å and all of Ni–Ni at 5.01 Å, −8.0; this order (all of Mn–Ni at 2.86 Å, all at 5.00 Å and none of Ni–Ni at 5.01 Å), −7.6; parallel, 0. With each relaxed and with the full k-points, this state lies 11.2 meV per Ni or Mn atom below parallel spins. The order that is lowest in the list has no final run to set against this one, so the pattern of the opposed spins is in doubt. The gap depends on the order: in optB86b-vdW and on the same k-points, the other state, with opposed spins and no net moment, has a gap that is 0.11 eV wider. The list leaves out further states, from −9.0 up.", "Band gap (optB86b-vdW): 0.76 eV, indirect, from a point near k = (0.38, 1, −0.36) to a point near k = (0.33, 1, −0.17). At their nearest, the two edges' k-points lie 0.25 Å⁻¹ apart. Both edges belong to the minority spin. The least direct gap within one spin is 0.78 eV, at a point near k = (0.35, 1, −0.31). Here k is in the reciprocal axes of the conventional cell."], "on_the_method": {"caveats": ["The order that is lowest in the list has no final run to set against this one, so the pattern of the opposed spins is in doubt."]}}, "run_times": {"this_calculation": ["VASP, optB86b-vdW single point, 15 runs (12 atoms): from 42 s (100 k-points, light settings) to 4.5 min (5×5×5 k-mesh, spin-polarised, light settings) on 16 vCPUs, summing to 30 min.", "VASP, optB86b-vdW single point, 12 runs (24 atoms, spin-polarised): from 85 s (48 k-points, light settings) to 31 min (75 k-points, light settings) on 32 vCPUs, summing to 63 min.", "The learned potential PET-OMat, finite-difference Hessian to precondition DFT's relaxation, 3 runs: from 9 s to 11 s (both of those: 12 atoms) on 4 vCPUs (AMD EPYC), summing to 30 s.", "VASP, optB86b-vdW relaxation, 2 runs (12 atoms, 96 k-points, spin-polarised): 4.0 min (3 steps) and 5.8 min (4 steps) on 16 vCPUs (Intel Xeon).", "VASP, optB86b-vdW relaxation (24 atoms, 48 k-points, spin-polarised, 4 steps): 7.9 min on 32 vCPUs (AMD EPYC).", "VASP, optB86b-vdW single point with band energies (12 atoms, 6×6×6 k-mesh, bands at 430 k-points, spin-polarised): 12 min on 16 vCPUs (AMD EPYC).", "Together these used 51 vCPU-hours."]}}